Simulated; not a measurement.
{"formula": "YZrRhCu", "space_group": "F-43m", "property": "Bader charges", "method": {"name": "r²SCAN, with Bader's analysis of the density", "program": "our DFT code", "known_error": "In our tests on over 100 crystals, our DFT code's and VASP's mean charges of an element differed by 0.01 e in the median, and by about 0.3 e at most, in perchlorates, where our DFT code's match a calculation with all the electrons."}, "notes": ["A Bader charge is not an oxidation state: in a salt it's usually smaller, and in an alloy it also counts how the atoms share the space.", "Our own script averages the atoms' charges, and gives any maximum of the density on a bond between two like atoms of a non-metal or metalloid to those atoms.", "Electrons between the atoms, as in an electride, count as an atom's unless the density has a maximum there."], "structure": {"cell": {"a": 6.707}, "sites": [["Y", "4a", 0, 0, 0], ["Zr", "4b", 0.5, 0.5, 0.5], ["Rh", "4c", 0.25, 0.25, 0.25], ["Cu", "4d", 0.75, 0.75, 0.75]], "relaxed_in": "r²SCAN", "starting_structure": "a calculated one from the Alexandria database"}, "values": {"mean_charges_e": {"Y": 1.59, "Zr": 1.41, "Rh": -1.96, "Cu": -1.05}, "mean_basin_volumes_Å3": {"Y": 14.4, "Zr": 15.7, "Rh": 26.1, "Cu": 19.3}}, "ground_state": {"method": "r²SCAN", "program": "our DFT code", "energy_above_hull_meV_per_atom": 106, "magnetic_order": "none"}, "run_times": {"this_property": ["Our DFT code, r²SCAN single point with Bader charges (4 atoms, 14×14×14 k-mesh): 20 s on 4 vCPUs (Intel Xeon)."]}}